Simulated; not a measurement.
{"formula": "Sr4PdZn", "space_group": "C2/c", "property": "magnetic moments under pressure", "method": {"name": "r²SCAN, from cells of slightly less and more volume with the shape and atoms relaxed, at 0 K", "program": "dft", "known_error": "In our tests of r²SCAN on three strongly magnetic metals, the net moment's fall with pressure was within 12% of the measured one in two of them, but three times too small in YFe₂, and in 29 crystals whose d ln m/d ln V was 1 or more, another meta-GGA found no magnetic order in half, and typically differed by a factor of two in the rest."}, "notes": ["The remaining notes are on the crystal's structure and ground state.", "r²SCAN can give a metal moments that are too large, or that the real one lacks, and can choose the wrong order."], "caution": "Some of these results are doubtful; see the notes after them.", "values": {"log_moment_slope_with_log_volume": null, "hydrostatic_bulk_modulus_GPa": 20.3}, "structure": {"cell": {"a": 10.223, "b": 14.755, "c": 7.37, "beta": 126.97}, "sites": [["Sr", "8f", 0.1414, 0.1813, 0.1077], ["Sr", "8f", 0.1888, 0.4406, 0.2418], ["Pd", "4e", 0, 0.6325, 0.25], ["Zn", "4e", 0, 0.0041, 0.25]], "relaxed_in": "r²SCAN", "starting_structure": "a calculated one from the Alexandria database"}, "ground_state": {"method": "r²SCAN", "program": "dft", "energy_above_hull_meV_per_atom": 67, "magnetic_order": "ferromagnetic", "kind_of_order_is_decided_in_this_method": false}, "notes_on_the_results": {"notes": ["With 2% less and more volume (steps of 0.02 in ln V), and the shape and atoms relaxed, in the same magnetic order, the pressure changes by +0.42 and −0.39 GPa, which is a bulk modulus of 20.3 GPa. Each 1% of volume changes a by 0.29%, b by 0.45% and c by 0.37%, and the angles too.", "The integral of the spin density's size, which is 0.17 μB per atom, changes by +0.08% when squeezed and by +0.58% when stretched. Those make no single slope, as where the spin state changes. The squeezed side alone gives a d ln m/d ln V of −0.04 and the stretched side 0.29, and neither counts as a result.", "Its elastic constants didn't settle whether the structure is mechanically stable, and these results are for it with its symmetry kept.", "The remaining notes are on the crystal's structure and ground state.", "The magnetic order is undecided, since the runs disagree on how the lowest states rank."]}, "run_times": {"this_property": ["r²SCAN relaxation in a fixed cell, 7 runs (12 atoms, 224 k-points, spin-polarised): from 2.0 min to 4.1 min (both of those: 3 steps) on 16 vCPUs, summing to 20 min."]}}